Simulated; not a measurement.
{"formula": "Na3Ce2NpSe6", "space_group": "C2/m", "property": "refractive index and optical absorption", "method": {"name": "r²SCAN+rVV10 by independent particles, moved to HSE06's gap, without excitons, local fields, phonons or spin–orbit coupling", "program": "dft", "known_error": "We have no test on magnets, and in our tests on 54 other crystals with direct gaps over 1.2 eV, it missed the refractive index measured below the gap by 3% on average."}, "notes": ["Spin–orbit coupling, which is left out, splits a partly filled f shell, and may change the gap and this spectrum markedly.", "The onsets share the error of HSE06's gap. We have no test on such magnets, and in our tests on four magnetic dioxides of actinides HSE06 missed the measured gap by 0.3 eV on average.", "Coordinates of k are in the reciprocal axes of the conventional cell.", "The remaining notes are on the crystal's structure and ground state.", "r²SCAN leaves the 4f electron of trivalent Ce at the Fermi level, which can make an insulator a metal. A partly filled 4f shell has several states in r²SCAN, and a calculation can end in one that is up to 0.1 eV per atom above the lowest.", "A partly filled 5f shell has several states in r²SCAN, and a calculation can end in one that is up to 0.1 eV per atom above the lowest, with another gap and another ranking of the magnetic orders.", "The ground state's moments on neptunium are the spins alone, without the orbital moments that spin–orbit coupling brings. The real moments on neptunium, and their order, may be quite different, or they may vanish.", "r²SCAN puts the filled 5f levels of neptunium too high and the empty ones too low, so the real gap may be much wider than r²SCAN's.", "r²SCAN+rVV10 can choose the wrong magnetic order, or give one to a crystal that really has none."], "caution": "The crystal's structure or ground state is in some doubt; see the notes after the results.", "structure": {"cell": {"a": 7.406, "b": 12.854, "c": 7.272, "beta": 109.95}, "sites": [["Na", "2a", 0, 0, 0], ["Na", "4g", 0, 0.3331, 0], ["Ce", "4h", 0, 0.1666, 0.5], ["Np", "2d", 0, 0.5, 0.5], ["Se", "4i", 0.2497, 0, 0.7396], ["Se", "8j", 0.2445, 0.3349, 0.7395]], "relaxed_in": "r²SCAN+rVV10", "starting_structure": "a calculated one from the Alexandria database"}, "values": {"refractive_index_at_long_wavelengths": 2.31, "electronic_permittivity": 5.34, "refractive_index_at_589_nm": 2.48, "refractive_index_at_589_nm_by_polarisation": {"perpendicular to the ab plane": 2.27, "along a": 2.58, "along b": 2.59}, "birefringence_at_long_wavelengths": 0.207, "birefringence_at_589_nm": 0.319, "abbe_number": null, "onset_of_direct_absorption_at_1_per_μm_eV": 2.31, "onset_above_band_gap_eV": 0.38, "onset_of_direct_absorption_at_10_per_μm_eV": 2.94, "direct_absorption_at_589_nm_per_μm": 0, "efficiency_of_an_ideal_solar_cell_0.5_μm_thick_by_direct_absorption_percent": 12.2}, "ground_state": {"method": "r²SCAN+rVV10", "program": "dft", "energy_above_hull_meV_per_atom": 0, "magnetic_order": "ferromagnetic", "kind_of_order_is_decided_in_this_method": false}, "notes_on_the_results": {"notes": ["Every transition is moved up by 1.43 eV, which makes the least direct gap 2.20 eV, as in HSE06. The band gap in HSE06 is 1.93 eV, and without phonons nothing is absorbed between the two.", "The transition across r²SCAN+rVV10's least direct gap, at the zone-boundary point k = (0.5, 0.5, −0.5), is weak: its Kane energy 2|p|²/m is 0.03 eV, as a mean over polarisations. The first transition at that point whose mean Kane energy is 1 eV or more lies 2.24 eV higher.", "Some polarisation reaches 1 per μm at 2.29 eV, and at 2.77 eV all of them do, a spread of 0.48 eV. The first polarisation lies along b and the last perpendicular to the ab plane, 90° apart. In between, the strongest absorption falls back to 1.3 per μm, at 2.72 eV.", "Up to 9 eV, the mean ε₂, smoothed by 0.1 eV, has peaks of 3.1 at 3.1 eV, 1.3 at 4.0 eV, 7.2 at 5.2 eV and 9.7 at 8.2 eV.", "The mean index rises by 0.1336 from 656 to 486 nm, for an Abbe number of 11.1, which doesn't count, since the crystal absorbs at or near those wavelengths.", "The mean indices, the absorption, its onsets and the efficiency are from n and k averaged over the three principal polarisations, whose permittivities are the eigenvalues of the complex tensor. The electronic permittivity is the mean of those eigenvalues in the static limit, and so needn't be the mean index squared.", "Sunlight (AM1.5G) offers 16.3 mA/cm² above the band gap of 1.93 eV, of which a film 500 nm thick on a mirror, with no reflection at its front, absorbs 8.2 by direct transitions. With only the radiative loss of a perfect absorber with that gap, a film's efficiency would be 12.2%. That is as uncertain as the absorption near the edge.", "The shift exceeds the gap that it corrects, so the strength of the absorption near the edge is uncertain. Where that absorption is strong, the index is uncertain too, even at long wavelengths. A first run for the spectrum, which isn't listed, settled in another electronic state. It was repeated from the ground state's saved density, and its time includes finding that density again. That density is from an SCF without the optical output, with a smearing of 0.05 eV, starting moments of up to 3.70 μB (the ground state's reach 3.70) and the setting mixing: {negative_modes: turned}. The listed iterations are the optical run's alone. The same happened to the run for the transitions at the least direct gap. In a magnet one shift for all transitions is crude, and those within an ion's own shell, which colour many such crystals, are missing. With Np, spin–orbit coupling could lower the edge by anything from almost nothing to about 1.2 eV, and no value from this spectrum is corrected for that. If p, d or f levels of Np form a band edge, spin–orbit coupling mixes them, which can brighten a weak or forbidden transition, though not one that parity forbids, and can shrink the spread between polarisations. r²SCAN+rVV10 misplaces the f levels of Ce and Np, so the transitions from or to them are unreliable.", "The remaining notes are on the crystal's structure and ground state.", "The magnetic order is undecided, since the runs disagree on how the lowest states rank.", "The magnetic order is in doubt, since the runs that ranked the orders may have filled the orbitals differently.", "A run with spin–orbit coupling can settle in several states, so it was started both afresh and from the saved density of a run without the coupling. The start from the density gives the values with the coupling, since it ended 58 meV per Ce or Np atom below the fresh start, which had a gap of 0.66 eV. These starts can't rule out a still lower state. Each run that read the density was on the DFT code, and its time includes a repeat of the run that saved it."]}, "run_times": {"this_property": ["HSE06 single point with band energies, 2 runs (12 atoms, 3×3×3 k-mesh, bands at 5 k-points, spin-polarised): 17 to 21 min each on 16 vCPUs (Intel Xeon).", "PBEsol+U single point, 2 runs (12 atoms, 8 k-points, spin-polarised): 22 s to 4.0 min each on 4 vCPUs (Intel Xeon).", "PBEsol+U search for the lowest filling of the orbitals (12 atoms, 8 k-points, spin-polarised, light settings): 3.3 min on 4 vCPUs (Intel Xeon).", "r²SCAN+rVV10 single point with independent-particle optics, 2 runs (12 atoms, 5×5×5 k-mesh, spin-polarised): 2.9 min (1 k-point for the optics, 55 empty bands) and 93 min (95 empty bands, k·p interpolation between the k-points) on 16 vCPUs (Intel Xeon).", "Together these used 36 vCPU-hours."]}}